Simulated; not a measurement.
{"formula": "Mg5AgIn4", "space_group": "P4/mmm", "property": "orbital make-up of the electronic states", "method": {"name": "r²SCAN, with Löwdin's projections of the states", "program": "our DFT code", "known_error": "In our tests on 61 crystals, our DFT code and VASP agreed within 0.05 eV on a centre and 1 point on a share nine times in ten, but another choice of orbitals often changes a share by 10 to 60% of itself, and typically moves a centre by 0.1 eV, or by 0.3 for an early metal's d and 0.7 for a metal's p."}, "notes": ["Our DFT code projects the states on free atoms' orbitals, made orthogonal by Löwdin's method, and our own script averages over energy, so counts and shares are approximate.", "A shell's centre is the mean energy of the middle 80% of its filled states, over all its element's atoms, and its marks are the means around their 10% and 90% points. Its count includes its share of the bonds, so a formally empty shell has one too.", "Energies are from the Fermi level, and states are counted down to −12 eV, or −17 for In 5s and In 5p. A shell may have gaps between its marks, so its centre is a mean and needn't be a level. Weight in a distant band can pull a mark far out, and the centre too.", "Densities of states are of both spins, and are converged to about 5%, except beside narrow peaks and in dips. Those at the Fermi level are averaged over about 0.1 eV, so beside a steep edge they take in its tail.", "The rest of the states lies in shells that aren't named, such as most elements' outer s, or in no orbital, as between the atoms. Most metals' empty p shells aren't projected on, so their neighbours' counts and shares take in part of that weight.", "These states are calculated without spin–orbit coupling, which would split In 5p."], "caution": "The crystal's structure or ground state is in some doubt; see the notes after the results.", "values": {"filled_shells": {"Ag 4d": {"electrons_per_atom": 9.9, "centre_eV": -5.53, "lower_mark_eV": -6.1, "upper_mark_eV": -4.8}, "In 5s": {"electrons_per_atom": 1.4, "centre_eV": -5.42, "lower_mark_eV": -8.4, "upper_mark_eV": -1.4}, "In 5p": {"electrons_per_atom": 2.8, "centre_eV": -3.01, "lower_mark_eV": -6.8, "upper_mark_eV": -0.6}}, "states_at_the_fermi_level_per_eV_per_atom": 0.38, "mean_states_per_eV_per_atom_in_ranges_from_the_fermi_level": {"−1.5 to 0 eV": 0.35, "−0.3 to 0 eV": 0.37, "0 to 0.3 eV": 0.37, "0 to 1.5 eV": 0.37}, "shares_at_the_fermi_level_percent": {"In 5p": 48, "In 5s": 13, "Ag 4d": 1, "the rest": 39}, "states_at_the_fermi_level_per_eV_per_atom_of_its_element": {"Ag 4d": 0.028, "In 5s": 0.12, "In 5p": 0.45}}, "structure": {"cell": {"a": 3.231, "c": 20.894}, "sites": [["Mg", "1a", 0, 0, 0], ["Mg", "2g", 0, 0, 0.2094], ["Mg", "2g", 0, 0, 0.4173], ["Ag", "1d", 0.5, 0.5, 0.5], ["In", "2h", 0.5, 0.5, 0.1045], ["In", "2h", 0.5, 0.5, 0.3129]], "relaxed_in": "r²SCAN", "starting_structure": "a calculated one from the Alexandria database"}, "ground_state": {"method": "r²SCAN", "program": "our DFT code", "energy_above_hull_meV_per_atom": 10, "magnetic_order": "none"}, "notes_on_the_results": {"notes": ["Within 1.5 eV of the Fermi level the density of states, per eV and atom and averaged over about 0.1 eV, is highest (0.39) at the upper end of that range. Within 1.5 eV of the Fermi level it is lowest (0.29) at −0.80 eV.", "The remaining notes are on the crystal's structure and ground state.", "The crystal's relaxation moved far from the starting structure.", "Learned potentials relaxed some other structures of this formula and put them higher, and DFT didn't calculate them, so one may still be lower."]}, "run_times": {"this_property": ["Our DFT code, r²SCAN single point with density of states (10 atoms, 363 k-points, 1,600-point k-mesh for the density of states): 28 s on 16 vCPUs (Intel Xeon)."]}}